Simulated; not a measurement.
{"formula": "ZnCo2O4", "space_group": "Fd-3m", "property": "the optical frequencies, with the atoms that move in each", "method": {"name": "lattice dynamics at Γ, starting from the crystal as relaxed in rev-vdW-DF2", "program": "VASP 6.6.1", "run_in": "rev-vdW-DF2", "as_run": ["VASP calculated the vibrations at Γ from displacements in rev-vdW-DF2, for the relaxed crystal."], "in_general": "The harmonic frequencies at the zone centre of the primitive cell are calculated in the ground state's own method and magnetic order, for a metal or an insulator. They leave out the longitudinal shift, anharmonicity and the rest of the zone, so they can't show that a crystal is stable. Against 15 or more crystals' measurements, r²SCAN's and HSE06's highest frequency was typically 2 or 3% off, more if soft. Our DFT code gives the force constants, or VASP the forces on displaced atoms, from which our own scripts take them. The scripts impose the crystal's symmetry and the acoustic sum rule, and find the modes."}, "notes": ["VASP calculated the vibrations at Γ from displacements in rev-vdW-DF2, for the relaxed crystal."], "values": {"lowest_optical_vibration_at_Γ_in_cm⁻¹": 175, "highest_vibration_at_Γ_without_the_longitudinal_shift_in_cm⁻¹": 696}, "structure": {"origin_choice": 2, "cell": {"a": 8.101}, "sites": [["Zn", "8a", 0.125, 0.125, 0.125], ["Co", "16d", 0.5, 0.5, 0.5], ["O", "32e", 0.2645, 0.2645, 0.2645]], "relaxed_in": "rev-vdW-DF2", "starting_structure": "a calculated one from the Materials Project"}, "notes_on_the_results": {"notes": ["Optical vibrations at Γ in cm⁻¹, each with the element that has the largest share of its kinetic energy: 175 (×3, 95% Zn), 195 (×3, 65% Zn), 234 (×3, 76% Co), 364 (×2, 96% Co), 379 (×3, 84% Co), 439 (×3, 100% O), 465 (×2, 100% O), 468 (100% Co), 505 (×3, 97% O), 509 (×3, 76% O), 514 (×2, 96% O), 569 (×3, 68% O), 599 (×3, 98% O), 631 (×3, 87% O), 668 (100% O), 696 (100% O). In a polar crystal these are the transverse frequencies.", "Each element's frequency in cm⁻¹, if one of its atoms moved in every primitive cell, all in step, with the other atoms held, as a root mean square over sites and directions: Zn 207, Co 370 and O 526. The root mean square of all the frequencies at Γ, with the three acoustic ones as zero, is 451 cm⁻¹."]}, "run_times": {"this_calculation": ["VASP, rev-vdW-DF2 forces in one displaced cell for Γ phonons, 4 runs (14 atoms, 6×6×6 k-mesh): 4.2 to 6.7 min each on 16 vCPUs, summing to 22 min."]}}